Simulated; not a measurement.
{"material": "amorphous Ge₀.₇B₀.₃O₁.₈₅ on Si", "family": "amorphous insulators on silicon, germanium and other cubic channels", "design": {"channel": "Si", "host": "Ge", "guest": "B", "share": 0.3, "nitrogen": 0}, "what": "one periodic stack of amorphous Ge₀.₇B₀.₃O₁.₈₅ and Si(001), with two interfaces", "formula": "B14Ge32O101Si88", "method": "A stack is periodic, with two abrupt interfaces on Si(001), and has no native oxide, interlayer, hydrogen or fixed charge. The insulator has just enough extra anions to take the electrons of the faces' cut bonds. The insulator was melted and quenched between the faces by the learned potential PET-MAD, with every mass set to 25 u, under restraints that keep the channel whole, its back bonds free of anions, the anions apart and the film unpolarised. Then r²SCAN relaxed it for up to about eight steps at one k-point, with the channel's inner planes held, and lined up the two sides by the potentials at their atoms. The insulator's edges are medians over 6 cells of the glass alone, which PET-MAD quenched and r²SCAN relaxed. They are from PBE0 with 1/ε∞ of exact exchange, in one snapshot of PET-MAD's zero-point and 300 K vibrations. The channel's edges are HSE06's at r²SCAN's lattice, with the valence edge raised as spin–orbit coupling raises r²SCAN's. The code is our DFT code, but for the channel's lattice and spin–orbit shift and the glass's ε∞, which are VASP's.", "check_against_measurements": {"summary": "This method failed its check, against internal photoemission from one group on 12 channels and photoemission from seven groups on silicon. Between channels, a change in the insulator's conduction edge over the channel's valence edge was 0.68 eV off (root mean square), where 0.5 was allowed and predicting no change gives 0.70. A change of insulator was 0.69 eV off for electrons, against 0.64, and 0.87 for holes, against 0.92. Without silica, both were about twice as far off as predicting no change. Against internal photoemission, the conduction edges of insulators other than silica lay 0.5 eV too low on silicon, on average, and 0.5 eV too high on germanium. Barriers for holes were 0.7 eV too high on average, and Al₂O₃'s and HfO₂'s on silicon 0.9 to 2.3 eV too high. Nine of the alloy channels weren't compared, SiGe among them. The channel's gap, which the barrier for electrons subtracts, is unchecked, as are the density, the permittivity and the bonds.", "properties": {}}, "caveats": ["The potential feels no long-range field, and it sets where the ions near the interface end up, and so the interface's dipole. Melting eight pairs again in r²SCAN moved their mean barriers by up to 0.7 eV, and the standard errors leave that out.", "A stack has a gap if r²SCAN gives it over 0.3 eV at its one k-point. The others are averaged in, and the mean is unsound if they are the majority.", "By our own rule, a cell is partly crystallised if its cations' strongest Bragg peak is over half a perfect crystal's. Glassy ones have 0.15 to 0.4 of it, and some lie between.", "The hybrid's gaps of these glasses can miss those of real films by about 2 eV either way. Silica's is 9.9 eV against a measured 8.9 (Afanas'ev and Stesmans, 2000)."], "this_stack": {"electron_barrier_ev": 1.385, "hole_barrier_ev": 5.175, "r2scan_gap_at_one_k_point_ev": 0.601}, "mean_of_all_stacks": {"electron_barrier_ev": null, "hole_barrier_ev": null, "percent_with_a_gap": 20.0}, "partly_crystallised": false, "strongest_bragg_peak_of_the_cations": 0.176, "mean_atom_of_the_channel_faces": {"bonds_to_insulator_anions": 2.125, "bonds_to_insulator_cations": 0.0, "bonds_along_the_face": 0.0, "share_with_under_four_bonds": 0.0}, "largest_force_left_ev_angstrom": 0.103, "quench_ps": 14.7, "structure_from_learned_potential": {"lattice_angstrom": [[10.88, 0.0, 0.0], [0.0, 10.88, 0.0], [0.0, 0.0, 33.104]], "sites_fractional": [["Si", 0.9962, 0.9275, 0.4291], ["Si", 0.2652, 0.2765, 0.4113], ["Si", 0.0262, 0.5211, 0.4108], ["Si", 0.2382, 0.7261, 0.4107], ["Si", 0.5286, 0.0133, 0.4081], ["Si", 0.7267, 0.2256, 0.4087], ["Si", 0.4809, 0.4734, 0.4102], ["Si", 0.7567, 0.7939, 0.411], ["Si", 0.1261, 0.3787, 0.3684], ["Si", 0.3719, 0.1233, 0.3733], ["Si", 0.124, 0.8736, 0.373], ["Si", 0.3795, 0.6218, 0.3698], ["Si", 0.6236, 0.3708, 0.3684], ["Si", 0.8667, 0.1333, 0.3655], ["Si", 0.6246, 0.8787, 0.3637], ["Si", 0.8699, 0.6317, 0.3752], ["Si", 0.0027, 0.2515, 0.3287], ["Si", 0.2477, 0.0, 0.3312], ["Si", 0.998, 0.7495, 0.3307], ["Si", 0.252, 0.5019, 0.3278], ["Si", 0.4955, 0.2457, 0.3289], ["Si", 0.7527, 0.0022, 0.3258], ["Si", 0.4981, 0.7478, 0.3279], ["Si", 0.7517, 0.5032, 0.3309], ["Si", 0.125, 0.125, 0.2876], ["Si", 0.375, 0.375, 0.2876], ["Si", 0.125, 0.625, 0.2876], ["Si", 0.375, 0.875, 0.2876], ["Si", 0.625, 0.125, 0.2876], ["Si", 0.875, 0.375, 0.2876], ["Si", 0.625, 0.625, 0.2876], ["Si", 0.875, 0.875, 0.2876], ["Si", 0.0, 0.0, 0.2465], ["Si", 0.25, 0.25, 0.2465], ["Si", 0.0, 0.5, 0.2465], ["Si", 0.25, 0.75, 0.2465], ["Si", 0.5, 0.0, 0.2465], ["Si", 0.75, 0.25, 0.2465], ["Si", 0.5, 0.5, 0.2465], ["Si", 0.75, 0.75, 0.2465], ["Si", 0.125, 0.375, 0.2054], ["Si", 0.375, 0.125, 0.2054], ["Si", 0.125, 0.875, 0.2054], ["Si", 0.375, 0.625, 0.2054], ["Si", 0.625, 0.375, 0.2054], ["Si", 0.875, 0.125, 0.2054], ["Si", 0.625, 0.875, 0.2054], ["Si", 0.875, 0.625, 0.2054], ["Si", 0.0, 0.25, 0.1643], ["Si", 0.25, 0.0, 0.1643], ["Si", 0.0, 0.75, 0.1643], ["Si", 0.25, 0.5, 0.1643], ["Si", 0.5, 0.25, 0.1643], ["Si", 0.75, 0.0, 0.1643], ["Si", 0.5, 0.75, 0.1643], ["Si", 0.75, 0.5, 0.1643], ["Si", 0.125, 0.125, 0.1232], ["Si", 0.375, 0.375, 0.1232], ["Si", 0.125, 0.625, 0.1232], ["Si", 0.375, 0.875, 0.1232], ["Si", 0.625, 0.125, 0.1232], ["Si", 0.875, 0.375, 0.1232], ["Si", 0.625, 0.625, 0.1232], ["Si", 0.875, 0.875, 0.1232], ["Si", 0.0054, 0.9945, 0.0819], ["Si", 0.2541, 0.2455, 0.0826], ["Si", 0.004, 0.4996, 0.0822], ["Si", 0.2508, 0.7451, 0.082], ["Si", 0.5028, 0.0018, 0.0812], ["Si", 0.7489, 0.2503, 0.0811], ["Si", 0.5043, 0.4978, 0.0809], ["Si", 0.7528, 0.7436, 0.0831], ["Si", 0.1426, 0.382, 0.043], ["Si", 0.372, 0.1212, 0.0392], ["Si", 0.1281, 0.8679, 0.0401], ["Si", 0.3762, 0.6207, 0.0405], ["Si", 0.6248, 0.3738, 0.0372], ["Si", 0.8902, 0.131, 0.0423], ["Si", 0.6296, 0.8679, 0.0431], ["Si", 0.8742, 0.619, 0.041], ["Si", 0.0009, 0.276, 0.0061], ["Si", 0.2702, 0.9707, 0.9978], ["Si", 0.9892, 0.7517, 0.0007], ["Si", 0.2789, 0.4777, 0.9971], ["Si", 0.4767, 0.2641, 0.9983], ["Si", 0.7654, 0.933, 0.9931], ["Si", 0.4813, 0.7698, 0.0039], ["Si", 0.7804, 0.473, 0.9968], ["O", 0.5112, 0.3624, 0.7457], ["Ge", 0.5197, 0.2205, 0.5526], ["O", 0.2801, 0.4363, 0.6481], ["Ge", 0.7715, 0.8578, 0.5559], ["O", 0.958, 0.3855, 0.6456], ["O", 0.9264, 0.8718, 0.5415], ["O", 0.7346, 0.8136, 0.7811], ["O", 0.7762, 0.2661, 0.6305], ["O", 0.4319, 0.8907, 0.5187], ["O", 0.5085, 0.2679, 0.8866], ["B", 0.9932, 0.3916, 0.8117], ["O", 0.915, 0.4447, 0.728], ["B", 0.1341, 0.6181, 0.9394], ["O", 0.1361, 0.6193, 0.4189], ["O", 0.054, 0.682, 0.9628], ["O", 0.7705, 0.4255, 0.879], ["O", 0.2488, 0.0045, 0.4699], ["O", 0.5575, 0.4338, 0.826], ["Ge", 0.28, 0.7788, 0.6932], ["O", 0.9815, 0.8469, 0.8113], ["O", 0.605, 0.4557, 0.6637], ["O", 0.4541, 0.1153, 0.7361], ["Ge", 0.6209, 0.2018, 0.9181], ["Ge", 0.8847, 0.8573, 0.7694], ["O", 0.8072, 0.4525, 0.509], ["B", 0.5469, 0.5752, 0.4883], ["Ge", 0.672, 0.6678, 0.786], ["Ge", 0.7645, 0.0417, 0.7128], ["O", 0.2996, 0.4755, 0.8627], ["O", 0.2174, 0.5364, 0.956], ["O", 0.1383, 0.8455, 0.6836], ["O", 0.132, 0.6372, 0.8981], ["O", 0.0408, 0.3814, 0.5365], ["O", 0.0209, 0.8197, 0.4621], ["O", 0.8503, 0.1986, 0.5265], ["O", 0.1792, 0.8201, 0.5286], ["Ge", 0.4707, 0.0123, 0.611], ["O", 0.6077, 0.2538, 0.5102], ["O", 0.3488, 0.2669, 0.8181], ["Ge", 0.2641, 0.4022, 0.8177], ["O", 0.0097, 0.0643, 0.4485], ["O", 0.0987, 0.1317, 0.5281], ["O", 0.9059, 0.8288, 0.6448], ["O", 0.6916, 0.7721, 0.4534], ["O", 0.545, 0.5231, 0.4506], ["O", 0.5456, 0.071, 0.5689], ["O", 0.3163, 0.0591, 0.612], ["B", 0.8061, 0.397, 0.9202], ["O", 0.888, 0.3714, 0.0029], ["O", 0.5306, 0.1797, 0.9616], ["O", 0.0016, 0.6296, 0.5216], ["O", 0.3594, 0.724, 0.9029], ["Ge", 0.4779, 0.7115, 0.6316], ["O", 0.1141, 0.421, 0.802], ["O", 0.5309, 0.3046, 0.5984], ["O", 0.2969, 0.765, 0.4535], ["O", 0.9416, 0.0808, 0.8385], ["O", 0.8835, 0.8457, 0.9839], ["Ge", 0.6569, 0.3698, 0.6222], ["O", 0.7483, 0.5591, 0.7559], ["O", 0.3108, 0.3651, 0.7139], ["O", 0.6628, 0.0779, 0.8865], ["O", 0.3728, 0.3759, 0.4225], ["Ge", 0.2095, 0.0374, 0.9015], ["O", 0.5171, 0.6784, 0.7698], ["O", 0.3883, 0.8909, 0.7016], ["O", 0.8762, 0.0058, 0.7489], ["O", 0.5472, 0.7093, 0.9646], ["O", 0.0295, 0.6135, 0.6717], ["Ge", 0.3634, 0.6473, 0.7769], ["B", 0.6583, 0.5709, 0.6681], ["B", 0.9996, 0.2722, 0.9253], ["O", 0.2915, 0.2179, 0.6615], ["O", 0.5931, 0.1885, 0.8035], ["B", 0.2967, 0.3141, 0.5645], ["O", 0.0253, 0.1894, 0.894], ["O", 0.369, 0.2467, 0.538], ["O", 0.3447, 0.4778, 0.7746], ["Ge", 0.7562, 0.3015, 0.5006], ["Ge", 0.0295, 0.7847, 0.514], ["O", 0.6392, 0.9409, 0.7173], ["Ge", 0.1373, 0.1142, 0.4775], ["Ge", 0.5683, 0.8444, 0.4878], ["O", 0.7829, 0.2862, 0.4488], ["O", 0.685, 0.9383, 0.9527], ["O", 0.2712, 0.6886, 0.7369], ["O", 0.5471, 0.5567, 0.9002], ["Ge", 0.9977, 0.7674, 0.6832], ["O", 0.7492, 0.2795, 0.9337], ["O", 0.3776, 0.3711, 0.983], ["O", 0.4965, 0.6093, 0.5917], ["O", 0.2287, 0.2518, 0.5938], ["O", 0.8141, 0.0688, 0.0043], ["Ge", 0.5722, 0.2131, 0.7515], ["B", 0.2937, 0.3404, 0.6724], ["O", 0.5326, 0.0728, 0.6557], ["O", 0.7322, 0.7027, 0.5593], ["Ge", 0.9641, 0.4849, 0.505], ["B", 0.8335, 0.9299, 0.6376], ["Ge", 0.9154, 0.5027, 0.6789], ["O", 0.7078, 0.1914, 0.7237], ["O", 0.4986, 0.8557, 0.6105], ["B", 0.2784, 0.1756, 0.6225], ["O", 0.7227, 0.4736, 0.5883], ["O", 0.1924, 0.2441, 0.4529], ["B", 0.9762, 0.1885, 0.8553], ["B", 0.8994, 0.2909, 0.626], ["O", 0.7822, 0.5872, 0.669], ["O", 0.3815, 0.872, 0.9883], ["O", 0.6899, 0.642, 0.8371], ["O", 0.5169, 0.6921, 0.4967], ["Ge", 0.2946, 0.8686, 0.4947], ["Ge", 0.6485, 0.5088, 0.8626], ["O", 0.5013, 0.9325, 0.4474], ["O", 0.9703, 0.2178, 0.6011], ["O", 0.0482, 0.233, 0.9615], ["O", 0.8558, 0.9102, 0.4137], ["O", 0.9648, 0.2919, 0.8333], ["Ge", 0.9678, 0.9306, 0.8566], ["O", 0.098, 0.9199, 0.8863], ["O", 0.5841, 0.827, 0.8861], ["O", 0.9007, 0.4663, 0.7982], ["O", 0.2875, 0.6902, 0.8212], ["O", 0.8397, 0.8752, 0.883], ["O", 0.6257, 0.1219, 0.4204], ["O", 0.2082, 0.0093, 0.9558], ["O", 0.9964, 0.4585, 0.454], ["Ge", 0.4983, 0.0027, 0.7017], ["Ge", 0.204, 0.5107, 0.6046], ["O", 0.2905, 0.4368, 0.5631], ["B", 0.855, 0.4927, 0.7608], ["Ge", 0.9911, 0.2323, 0.5494], ["Ge", 0.2706, 0.6329, 0.8713], ["O", 0.5794, 0.5028, 0.5203], ["O", 0.9397, 0.3782, 0.9203], ["Ge", 0.63, 0.5815, 0.5634], ["Ge", 0.5167, 0.7075, 0.9131], ["B", 0.3921, 0.3951, 0.7417], ["O", 0.3285, 0.6966, 0.6506], ["O", 0.5875, 0.6759, 0.6688], ["O", 0.7691, 0.496, 0.949], ["O", 0.9367, 0.7573, 0.7319], ["O", 0.6791, 0.9201, 0.5183], ["O", 0.7678, 0.9375, 0.6021], ["Ge", 0.5057, 0.2837, 0.8348], ["O", 0.8258, 0.0265, 0.6646], ["Ge", 0.6999, 0.9288, 0.9005]]}, "structure_after_r2scan": {"lattice_angstrom": [[10.88, 0.0, 0.0], [0.0, 10.88, 0.0], [0.0, 0.0, 33.104]], "sites_fractional": [["Si", 0.9973, 0.9282, 0.4286], ["Si", 0.2659, 0.2795, 0.4117], ["Si", 0.0271, 0.5243, 0.4108], ["Si", 0.2393, 0.7257, 0.411], ["Si", 0.5281, 0.016, 0.4083], ["Si", 0.7279, 0.2245, 0.4085], ["Si", 0.479, 0.4756, 0.4103], ["Si", 0.7572, 0.7953, 0.4105], ["Si", 0.1256, 0.3802, 0.3692], ["Si", 0.3713, 0.1252, 0.3743], ["Si", 0.1256, 0.8742, 0.3728], ["Si", 0.3793, 0.6225, 0.3692], ["Si", 0.6241, 0.3727, 0.3688], ["Si", 0.8671, 0.1338, 0.3648], ["Si", 0.6226, 0.8801, 0.3641], ["Si", 0.8699, 0.6329, 0.3759], ["Si", 0.0044, 0.2525, 0.3286], ["Si", 0.2493, 0.0015, 0.3311], ["Si", 0.998, 0.7495, 0.331], ["Si", 0.2514, 0.5016, 0.3278], ["Si", 0.4959, 0.2461, 0.3294], ["Si", 0.7522, 0.0008, 0.3261], ["Si", 0.4987, 0.7484, 0.3276], ["Si", 0.7528, 0.5039, 0.331], ["Si", 0.125, 0.125, 0.2876], ["Si", 0.375, 0.375, 0.2876], ["Si", 0.125, 0.625, 0.2876], ["Si", 0.375, 0.875, 0.2876], ["Si", 0.625, 0.125, 0.2876], ["Si", 0.875, 0.375, 0.2876], ["Si", 0.625, 0.625, 0.2876], ["Si", 0.875, 0.875, 0.2876], ["Si", 0.0, 0.0, 0.2465], ["Si", 0.25, 0.25, 0.2465], ["Si", 0.0, 0.5, 0.2465], ["Si", 0.25, 0.75, 0.2465], ["Si", 0.5, 0.0, 0.2465], ["Si", 0.75, 0.25, 0.2465], ["Si", 0.5, 0.5, 0.2465], ["Si", 0.75, 0.75, 0.2465], ["Si", 0.125, 0.375, 0.2054], ["Si", 0.375, 0.125, 0.2054], ["Si", 0.125, 0.875, 0.2054], ["Si", 0.375, 0.625, 0.2054], ["Si", 0.625, 0.375, 0.2054], ["Si", 0.875, 0.125, 0.2054], ["Si", 0.625, 0.875, 0.2054], ["Si", 0.875, 0.625, 0.2054], ["Si", 0.0, 0.25, 0.1643], ["Si", 0.25, 0.0, 0.1643], ["Si", 0.0, 0.75, 0.1643], ["Si", 0.25, 0.5, 0.1643], ["Si", 0.5, 0.25, 0.1643], ["Si", 0.75, 0.0, 0.1643], ["Si", 0.5, 0.75, 0.1643], ["Si", 0.75, 0.5, 0.1643], ["Si", 0.125, 0.125, 0.1232], ["Si", 0.375, 0.375, 0.1232], ["Si", 0.125, 0.625, 0.1232], ["Si", 0.375, 0.875, 0.1232], ["Si", 0.625, 0.125, 0.1232], ["Si", 0.875, 0.375, 0.1232], ["Si", 0.625, 0.625, 0.1232], ["Si", 0.875, 0.875, 0.1232], ["Si", 0.003, 0.9956, 0.0822], ["Si", 0.2515, 0.2482, 0.0827], ["Si", 0.0005, 0.5027, 0.0823], ["Si", 0.2493, 0.7465, 0.0822], ["Si", 0.5003, 0.0041, 0.0812], ["Si", 0.7474, 0.2504, 0.0814], ["Si", 0.5029, 0.4982, 0.081], ["Si", 0.7501, 0.7467, 0.0829], ["Si", 0.14, 0.3868, 0.0435], ["Si", 0.367, 0.1225, 0.0392], ["Si", 0.124, 0.868, 0.0405], ["Si", 0.3763, 0.6242, 0.0407], ["Si", 0.6207, 0.3715, 0.0372], ["Si", 0.8877, 0.1321, 0.0431], ["Si", 0.6283, 0.873, 0.0429], ["Si", 0.8691, 0.6207, 0.0407], ["Si", 0.9973, 0.2792, 0.0081], ["Si", 0.265, 0.971, 0.9988], ["Si", 0.9837, 0.7541, 0.0013], ["Si", 0.2753, 0.4838, 0.9984], ["Si", 0.4688, 0.2667, 0.9987], ["Si", 0.7637, 0.9392, 0.9927], ["Si", 0.4794, 0.7745, 0.0045], ["Si", 0.7737, 0.4723, 0.9981], ["O", 0.5101, 0.38, 0.7429], ["Ge", 0.5183, 0.2287, 0.5493], ["O", 0.2841, 0.4524, 0.6431], ["Ge", 0.772, 0.8649, 0.5553], ["O", 0.9549, 0.3914, 0.6454], ["O", 0.928, 0.8753, 0.5418], ["O", 0.7312, 0.8208, 0.7804], ["O", 0.7741, 0.2761, 0.6264], ["O", 0.433, 0.8858, 0.5189], ["O", 0.5033, 0.2849, 0.8845], ["B", 0.996, 0.3982, 0.81], ["O", 0.9122, 0.4526, 0.7268], ["B", 0.1312, 0.6234, 0.9402], ["O", 0.137, 0.621, 0.421], ["O", 0.0494, 0.6858, 0.9632], ["O", 0.7558, 0.4185, 0.88], ["O", 0.25, 0.0055, 0.4704], ["O", 0.5539, 0.4501, 0.8243], ["Ge", 0.2781, 0.7946, 0.6923], ["O", 0.9773, 0.8599, 0.8097], ["O", 0.6032, 0.4611, 0.6616], ["O", 0.4515, 0.1342, 0.734], ["Ge", 0.6064, 0.2087, 0.9172], ["Ge", 0.8798, 0.8677, 0.7681], ["O", 0.8048, 0.4551, 0.5084], ["B", 0.547, 0.5746, 0.4892], ["Ge", 0.6733, 0.674, 0.7875], ["Ge", 0.7586, 0.0528, 0.7112], ["O", 0.2915, 0.483, 0.8602], ["O", 0.2157, 0.5431, 0.9568], ["O", 0.1333, 0.8534, 0.6827], ["O", 0.1286, 0.6421, 0.8987], ["O", 0.0392, 0.3861, 0.5362], ["O", 0.0197, 0.8198, 0.4618], ["O", 0.8498, 0.2024, 0.5273], ["O", 0.1797, 0.8204, 0.528], ["Ge", 0.4679, 0.025, 0.6091], ["O", 0.61, 0.253, 0.5074], ["O", 0.3479, 0.2803, 0.8144], ["Ge", 0.2599, 0.4133, 0.8143], ["O", 0.0105, 0.0643, 0.4488], ["O", 0.099, 0.1349, 0.5278], ["O", 0.9013, 0.8379, 0.6441], ["O", 0.6923, 0.7753, 0.4534], ["O", 0.5374, 0.5358, 0.4505], ["O", 0.5406, 0.0788, 0.5662], ["O", 0.3136, 0.0732, 0.61], ["B", 0.7943, 0.3932, 0.9216], ["O", 0.8844, 0.3738, 0.003], ["O", 0.5126, 0.1852, 0.9596], ["O", 0.9978, 0.6329, 0.5223], ["O", 0.3552, 0.7335, 0.9019], ["Ge", 0.4762, 0.722, 0.63], ["O", 0.1121, 0.4311, 0.796], ["O", 0.5288, 0.3114, 0.5954], ["O", 0.3021, 0.7635, 0.4536], ["O", 0.9476, 0.097, 0.8352], ["O", 0.8797, 0.849, 0.9836], ["Ge", 0.6539, 0.3795, 0.6188], ["O", 0.7469, 0.5665, 0.7559], ["O", 0.3122, 0.386, 0.7096], ["O", 0.6384, 0.0839, 0.8849], ["O", 0.3732, 0.3781, 0.4243], ["Ge", 0.203, 0.0442, 0.9036], ["O", 0.5169, 0.6895, 0.7733], ["O", 0.3739, 0.9176, 0.7004], ["O", 0.8677, 0.016, 0.7479], ["O", 0.5445, 0.7166, 0.9642], ["O", 0.0252, 0.6217, 0.6706], ["Ge", 0.3621, 0.6605, 0.7775], ["B", 0.6549, 0.5768, 0.6662], ["B", 0.99, 0.2723, 0.9272], ["O", 0.2878, 0.235, 0.6585], ["O", 0.5928, 0.2072, 0.8011], ["B", 0.2968, 0.3273, 0.5604], ["O", 0.0126, 0.1877, 0.8962], ["O", 0.3687, 0.2589, 0.5343], ["O", 0.3415, 0.492, 0.7719], ["Ge", 0.7587, 0.3027, 0.4992], ["Ge", 0.0292, 0.7874, 0.5137], ["O", 0.6312, 0.9543, 0.7155], ["Ge", 0.1381, 0.1155, 0.4772], ["Ge", 0.5713, 0.8475, 0.4873], ["O", 0.7893, 0.285, 0.448], ["O", 0.6848, 0.9501, 0.9517], ["O", 0.2759, 0.7082, 0.7368], ["O", 0.5396, 0.5671, 0.8982], ["Ge", 0.9931, 0.7756, 0.682], ["O", 0.7388, 0.275, 0.9347], ["O", 0.3723, 0.3761, 0.9839], ["O", 0.4891, 0.6218, 0.5897], ["O", 0.2296, 0.2667, 0.5903], ["O", 0.8146, 0.0744, 0.0037], ["Ge", 0.5704, 0.2306, 0.7492], ["B", 0.2943, 0.3581, 0.6684], ["O", 0.5289, 0.089, 0.6536], ["O", 0.731, 0.7117, 0.5626], ["Ge", 0.9619, 0.4891, 0.5044], ["B", 0.831, 0.9404, 0.6364], ["Ge", 0.9117, 0.5103, 0.6778], ["O", 0.7055, 0.2041, 0.7216], ["O", 0.4993, 0.8694, 0.612], ["B", 0.2767, 0.1907, 0.6195], ["O", 0.7162, 0.4893, 0.5871], ["O", 0.1937, 0.2466, 0.4537], ["B", 0.9787, 0.1992, 0.8561], ["B", 0.898, 0.2988, 0.6242], ["O", 0.7785, 0.5945, 0.6686], ["O", 0.3781, 0.875, 0.9885], ["O", 0.7042, 0.6444, 0.8377], ["O", 0.5384, 0.6921, 0.5028], ["Ge", 0.296, 0.8688, 0.4943], ["Ge", 0.646, 0.5158, 0.8628], ["O", 0.4996, 0.936, 0.4481], ["O", 0.9727, 0.2251, 0.6009], ["O", 0.0426, 0.2365, 0.963], ["O", 0.8564, 0.9113, 0.4134], ["O", 0.9857, 0.309, 0.8375], ["Ge", 0.9654, 0.9463, 0.8546], ["O", 0.0938, 0.9291, 0.8846], ["O", 0.5844, 0.8306, 0.8852], ["O", 0.8946, 0.4611, 0.7971], ["O", 0.2804, 0.6986, 0.821], ["O", 0.8336, 0.8982, 0.8801], ["O", 0.6275, 0.1221, 0.4215], ["O", 0.1988, 0.0045, 0.9565], ["O", 0.9956, 0.4604, 0.454], ["Ge", 0.4922, 0.0203, 0.6996], ["Ge", 0.2071, 0.5252, 0.6], ["O", 0.2893, 0.45, 0.5586], ["B", 0.8514, 0.4967, 0.7601], ["Ge", 0.9924, 0.2362, 0.5489], ["Ge", 0.2656, 0.64, 0.8713], ["O", 0.5717, 0.4963, 0.5207], ["O", 0.9275, 0.3764, 0.9215], ["Ge", 0.6223, 0.5943, 0.5603], ["Ge", 0.512, 0.7165, 0.9131], ["B", 0.3914, 0.4129, 0.7383], ["O", 0.3284, 0.7107, 0.6506], ["O", 0.584, 0.6815, 0.6672], ["O", 0.7567, 0.4925, 0.9499], ["O", 0.9334, 0.7676, 0.7309], ["O", 0.6803, 0.9263, 0.5176], ["O", 0.7684, 0.9498, 0.6007], ["Ge", 0.5028, 0.2995, 0.8328], ["O", 0.8235, 0.0368, 0.6636], ["Ge", 0.6925, 0.9406, 0.8995]]}, "definitions": "The barrier for holes is the channel's valence edge less the insulator's, and that for electrons is the insulator's conduction edge less the channel's. By our own rule, the glass's valence edge passes over one filled level for every 20 anions, which in oxides usually puts it 0.2 to 0.7 eV under the highest, and with nitrogen can put it further. Its conduction edge passes over up to as many empty levels that are spread over fewer than ten atoms.", "notes_on_the_results": {"why_null": "Most of this design's stacks have no gap, so charge can cross their interfaces and pin the line-up. The mean barriers are left null, as are those of each stack with no gap."}, "run_times": ["r²SCAN and HSE06 on the channel's crystal in our DFT code (8 atoms): 26 s on 16 vCPUs (Intel Xeon).", "melt, quench and vibrations of the glass with PET-MAD, 6 runs (114 atoms): 2,451 to 2,650 s each on 4 vCPUs (AMD EPYC).", "r²SCAN relaxation of the glass in our DFT code, 6 runs (114 atoms): 265 to 439 s each on 16 vCPUs (AMD EPYC, Intel Xeon).", "levels of the glass in our DFT code, once with HSE06 and twice with dielectric-dependent PBE0, 6 runs (114 atoms): 340 to 924 s each on 16 vCPUs (AMD EPYC, Intel Xeon).", "melt and quench of the insulator on the channel with PET-MAD, 10 runs (235 atoms): 533 to 1,844 s each on 16 vCPUs (AMD EPYC, Intel Xeon).", "r²SCAN relaxation of the stack in our DFT code, 10 runs (235 atoms): 141 to 675 s each on 16 vCPUs (AMD EPYC, Intel Xeon)."]}